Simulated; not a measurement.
{"formula": "La6Ag3N2", "space_group": "I4/mmm", "property": "relaxed structure and formation energy", "method": {"name": "r²SCAN", "program": "dft", "known_error": "On alloys and other crystals with few anions or none in our tests, it missed measured formation enthalpies by 0.05 eV per atom and volumes by 1.5% on average. Its competing phases and elements may have used any of our builds. Put on one zero, their energies agreed within 0.13 meV per atom in nine of ten, but about one magnetic run in fifty ended in another state."}, "notes": ["A learned potential took the relaxation's first steps, and DFT finished it. No distortion of lower symmetry was looked for, except any that an order of spins or orbitals brings, so the crystal may be unstable against one.", "The hull is built from a list of measured and predicted phases of these elements, in the same method. Most of those were relaxed by a learned potential and then loosely by DFT, which in a few left the potential's cell as it was.", "In our tests the cohesive energies of 22 transition metals missed by 0.4 eV per atom on average, and a compound carries its elements' errors in proportion.", "The states at the Fermi level are averaged over about 0.1 eV.", "A label such as La1 counts that element's sites, in the structure's order.", "The formation energy is relative to double hcp La, fcc Ag and N₂ molecules.", "Our list of phases has no other structure of this formula, so none was compared."], "values": {"formation_energy_eV_per_atom": -0.64, "energy_above_hull_meV_per_atom": 81, "cohesive_energy_eV_per_atom": 4.44, "band_gap_eV": 0.0, "states_at_fermi_level_per_eV_per_atom": 0.98, "unenhanced_sommerfeld_coefficient_mJ_per_K2_per_mol_of_atoms": 2.32, "density_g_per_cm3": 6.44, "volume_Å3_per_atom": 27.79, "magnetic_order": "none", "dimensions_of_bonding": 3, "is_polar": false, "nearest_neighbours_Å": {"La–N": 2.28, "La–Ag": 3.16}, "neighbours": {"La1": "1 N at 2.28 Å, 5 Ag (1 at 3.16 and 4 at 3.55 Å) and 4 La at 3.81 Å", "La2": "2 N at 2.54 Å (151° apart), 4 Ag (2 at 3.29 and 2 at 3.31 Å) and 6 La (4 at 3.47 and 2 at 3.81 Å)", "Ag1": "8 La at 3.29 Å [distorted cube]", "Ag2": "9 La (1 at 3.16, 4 at 3.31 and 4 at 3.55 Å)", "N": "5 La (1 at 2.28 and 4 at 2.54 Å) [NLa₅ square pyramid]"}, "lowest_mixture_of_other_formulas": [{"formula": "La3AgN", "space_group": "Pnma", "share_of_atoms": 0.758, "formation_energy_eV_per_atom": -0.757, "structure_is_by_analogy": true}, {"formula": "LaAg2", "space_group": "Imma", "share_of_atoms": 0.182, "formation_energy_eV_per_atom": -0.3, "structure_is_from": "the Materials Project"}, {"formula": "LaN", "space_group": "I4mm", "share_of_atoms": 0.061, "formation_energy_eV_per_atom": -1.531, "structure_is_from": "our own calculations"}], "energy_above_that_mixture_meV_per_atom": 81}, "structure": {"cell": {"a": 4.914, "c": 25.319}, "sites": [["La", "4e", 0, 0, 0.2985], ["La", "8g", 0, 0.5, 0.0863], ["Ag", "2a", 0, 0, 0], ["Ag", "4e", 0, 0, 0.1736], ["N", "4e", 0, 0, 0.3883]], "relaxed_in": "r²SCAN", "before_relaxation": {"source": "a calculated one from the Alexandria database", "space_group": "I4/mmm", "cell": {"a": 4.919, "c": 25.526}, "sites": [["La", "4e", 0, 0, 0.2999], ["La", "8g", 0, 0.5, 0.0862], ["Ag", "2a", 0, 0, 0], ["Ag", "4e", 0, 0, 0.1743], ["N", "4e", 0, 0, 0.3887]]}}, "notes_on_the_results": {"notes": ["The LaN in the mixture lies 12 meV per atom below a measured form, which is in space group Fm-3m (COD 1537959).", "No lower state came from starting with parallel or opposed spins."]}, "run_times": {"relaxation_and_ground_state": ["The learned potential PET-MAD, first guess at the structure, which DFT may not use (11 atoms): 17 s on 4 vCPUs (AMD EPYC).", "r²SCAN single point, 9 runs (11 atoms): from 12 s (100 k-points, light settings) to 44 s (100 k-points, spin-polarised, light settings) on 4 vCPUs, summing to 3.9 min.", "r²SCAN single point, 2 runs (22 atoms, spin-polarised, light settings): 16 s (50 k-points) and 19 s (64 k-points) on 16 vCPUs (AMD EPYC).", "r²SCAN relaxation, 2 runs (11 atoms, 5 steps): 13 s (128 k-points) and 16 s (288 k-points) on 16 vCPUs (AMD EPYC).", "r²SCAN single point with band energies (11 atoms, 144 k-points, bands at 91 k-points): 10 s on 16 vCPUs (AMD EPYC).", "Together these used 36 vCPU-minutes."]}}